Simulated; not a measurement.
{"material": "amorphous SiO₂/largely crystalline HfO₂ with an oxide layer of 50% Nb and 50% Tm", "family": "dipole layers between amorphous silica and largely crystalline hafnia", "design": {"dopant": "Tm", "codopant": "Nb", "share": 50}, "added_cations_1e14_per_cm2": {"Nb": 3.63, "Tm": 3.63}, "method": "Learned potentials made this structure. NEP89 quenched the two films, and PET-MAD relaxed them, and then, with every mass set to 25 u, melted the middle of the stack at 5000 K, held it at 3200 K for 4.5 ps, cooled it to 1400 K in 9 ps and then to 100 K, and relaxed it. r²SCAN in our DFT code at 500 eV (PAW, Γ point, dipole correction) then relaxed it for up to 12 steps, towards 0.12 eV/Å. Atoms tagged 0 stayed where the potentials put them, and those tagged 2 moved as one body. The undoped stacks' and crystalline oxides' values were calculated beforehand in our DFT code, with the same PAW files. A threshold shift is the vacuum step of a blank, which is the same stack with a layer of HfO₂, less this stack's. The learned potential is poor for open 4f shells, so it melted Lu in place of Tm, and only the DFT relaxation tells the two apart. There Tm is trivalent, with its 4f electrons held in the core, so their levels are left out of the gap.", "check_against_measurements": "This method missed its check: for six elements, differences between mean shifts were 0.32 V off, where 0.25 was allowed and predicting no change gives 0.44. That supports a large change's direction, and not its size. The other quantities are unchecked. No measured shift was compared for Nb. No measured shift was compared for Tm.", "limits": "There is no silicon channel, gate metal or fixed charge, and the layer was put at the interface by hand. The potentials have no explicit long-range electrostatics. PET-MAD's energies favour large dipoles more than r²SCAN's do, so it probably exaggerates differences between layers. The slab's free faces can set its gap. The melt's height is fixed by an assumed volume for each oxide, which the added thickness mostly repeats.", "note": "This is one small glass. Its step scatters from glass to glass by 0.6 to 1.2 V, depending on the layer, so only the mean of many is a prediction. A state's shares are as our DFT code divides it among the atoms, and another division would give other shares.", "caution": "Some of these results are doubtful; see the notes after them.", "zero_of_the_shifts": "The blank only adds HfO₂ to HfO₂, which should shift nothing, yet its vacuum step lies 0.26 ± 0.05 V from that of the stack with no layer, for an unknown cause. So the zero of these shifts is unsure by about that much, and those from the blank were mostly more negative than the measured ones. This layer's mean shift is negative from the blank and positive from the stack with no layer, so the calculation doesn't show which way it moves a threshold.", "threshold_shift_of_all_cells_V": {"mean": -0.153, "standard_error": 0.073, "cells": 128, "mean_from_the_stack_with_no_layer": 0.112}, "r2SCAN": {"vacuum_step_hafnia_less_silica_eV": -0.649, "slab_gap_eV": 2.892, "highest_filled_state_shares": {"Si": 0.0, "O": 0.94, "Hf": 0.06, "Nb": 0.0, "Tm": 0.0}, "lowest_empty_state_shares": {"Si": 0.01, "O": 0.3, "Hf": 0.03, "Nb": 0.66, "Tm": 0.0}, "threshold_shift_V": -1.192, "largest_force_left_eV_per_angstrom": 0.094, "dopants": {"Nb": {"effective_coordination_number": 4.26, "oxygen_bond_angstrom": 1.887, "share_of_its_oxygens_on_Si": 0.35, "share_of_its_oxygens_on_Hf": 0.59}, "Tm": {"effective_coordination_number": 5.58, "oxygen_bond_angstrom": 2.245, "share_of_its_oxygens_on_Si": 0.38, "share_of_its_oxygens_on_Hf": 0.62}}, "Si_O_Si_bridges": 42, "oxygens_on_one_Si": 13, "O_O_bonds": 0}, "structure_from_the_learned_potentials": {"cell_angstrom": [10.5, 10.5, 30.0], "elements": "Si O O O O Si Si O O O Si O Si O O Si Si O Si Si O O O O O O O Si O O Si O O O O O O O Si O Si Si O O Si O Si O O O O Si O O O O Si O O O Si O O Si O O Si O O Si Si Si O O O O Hf O O Hf Hf O O O O O Hf O O O O O Hf O O O Hf O O O O O O Hf O O Hf Hf Hf O O O O O Hf O O Hf Hf Hf O O Hf O O Hf O O O O Hf Hf O O Hf O Hf O Hf Hf O Hf Hf O O O Nb O O O O O Tm O O Tm Tm O O O O O O O Nb Tm Nb Nb", "tags": "111110100100100011010101010011010011110010011010100100100001111001011011112111211211121112121122212211112122121221111112222221212122112222122222111111111111111111111111", "positions_angstrom": [[7.612, 3.012, 14.15], [4.95, 7.37, 12.118], [1.268, 10.089, 9.849], [5.336, 10.096, 12.407], [8.808, 7.392, 13.39], [1.683, 9.349, 6.113], [9.146, 6.862, 9.809], [3.358, 4.165, 8.709], [4.925, 0.256, 5.871], [8.696, 8.23, 10.589], [9.61, 0.079, 6.298], [5.833, 0.377, 8.338], [5.011, 3.037, 10.914], [0.012, 7.313, 8.99], [5.95, 8.423, 5.541], [5.747, 9.278, 8.608], [7.804, 2.431, 10.131], [1.508, 5.132, 10.328], [7.364, 8.308, 6.386], [6.462, 0.827, 12.299], [2.105, 6.207, 7.957], [1.597, 5.958, 15.183], [8.967, 1.576, 6.12], [8.382, 3.919, 13.011], [4.511, 8.769, 7.662], [5.428, 8.938, 10.122], [7.072, 8.589, 7.969], [4.584, 9.181, 6.068], [7.633, 9.841, 12.9], [0.741, 3.443, 15.679], [1.116, 0.447, 8.418], [7.04, 5.683, 16.984], [8.209, 4.13, 6.81], [3.106, 8.949, 5.39], [10.469, 0.786, 17.001], [2.795, 5.862, 12.565], [7.474, 1.08, 11.003], [5.36, 2.054, 12.114], [8.014, 2.541, 7.042], [8.266, 6.064, 8.71], [9.364, 4.407, 11.826], [0.682, 6.831, 7.585], [0.907, 7.991, 6.507], [1.036, 7.477, 11.429], [4.669, 8.907, 11.552], [1.533, 2.036, 8.403], [0.288, 4.975, 15.746], [8.243, 2.182, 8.614], [9.102, 5.791, 11.026], [2.145, 10.183, 7.425], [6.48, 2.259, 6.634], [1.46, 9.129, 11.19], [10.131, 0.107, 7.855], [10.202, 5.732, 6.929], [7.14, 1.484, 13.692], [7.892, 6.78, 6.216], [8.597, 5.654, 7.16], [3.987, 2.076, 7.443], [8.492, 9.428, 5.978], [6.549, 4.007, 14.721], [1.337, 5.888, 11.766], [3.723, 6.427, 10.086], [9.116, 3.21, 10.748], [5.31, 1.259, 7.075], [0.48, 10.253, 5.419], [3.783, 2.262, 10.105], [3.064, 2.584, 8.641], [0.312, 4.852, 12.501], [3.055, 9.141, 11.495], [2.675, 5.5, 9.276], [4.159, 6.04, 11.616], [0.304, 10.1, 15.787], [5.444, 0.443, 15.62], [9.335, 3.306, 18.082], [2.002, 9.37, 22.796], [3.877, 8.041, 20.504], [7.321, 9.529, 19.435], [9.161, 8.536, 19.297], [9.0, 9.37, 22.795], [3.682, 9.518, 19.137], [2.204, 6.87, 20.618], [3.752, 9.044, 24.609], [5.419, 5.234, 18.984], [3.582, 5.458, 16.951], [0.276, 5.849, 20.87], [1.998, 1.397, 22.595], [0.308, 4.46, 19.113], [8.664, 2.469, 15.315], [4.178, 2.484, 17.514], [5.501, 4.118, 22.795], [7.432, 0.241, 20.96], [9.002, 4.122, 22.798], [5.557, 6.77, 20.472], [1.624, 0.269, 15.225], [3.751, 1.351, 24.549], [0.25, 6.603, 24.559], [3.753, 10.483, 23.078], [6.779, 8.162, 15.549], [7.251, 6.602, 24.554], [2.002, 4.122, 22.793], [2.118, 5.626, 19.06], [1.492, 8.286, 19.321], [3.434, 0.125, 20.873], [3.6, 4.143, 18.949], [0.254, 3.792, 24.608], [3.783, 5.55, 20.945], [5.501, 7.898, 24.185], [0.25, 10.485, 23.079], [7.318, 9.931, 15.041], [7.25, 3.792, 24.61], [0.191, 2.868, 20.477], [0.25, 9.046, 24.608], [8.999, 1.398, 22.598], [3.526, 2.903, 20.406], [7.348, 4.499, 18.664], [5.93, 8.047, 18.809], [3.437, 3.364, 14.992], [8.894, 1.791, 20.583], [8.847, 6.887, 20.554], [9.0, 7.898, 24.185], [9.002, 6.649, 22.601], [3.752, 6.602, 24.557], [5.5, 2.646, 24.184], [5.499, 1.397, 22.598], [0.251, 1.352, 24.551], [2.058, 1.596, 20.418], [7.249, 9.043, 24.609], [0.303, 0.186, 20.765], [5.499, 6.645, 22.601], [0.367, 5.489, 17.3], [9.001, 2.647, 24.184], [2.0, 7.899, 24.188], [8.906, 0.631, 18.908], [6.96, 2.7, 17.474], [0.251, 5.237, 23.086], [5.502, 9.368, 22.792], [3.752, 5.236, 23.083], [7.252, 1.351, 24.555], [0.209, 9.882, 18.844], [7.252, 5.234, 23.083], [2.0, 6.649, 22.604], [2.001, 2.647, 24.18], [7.252, 10.485, 23.081], [3.751, 3.793, 24.608], [7.6, 0.284, 16.875], [9.398, 5.373, 15.136], [9.091, 8.8, 12.383], [4.915, 6.198, 14.801], [7.245, 5.59, 20.866], [0.511, 8.871, 16.869], [4.738, 4.537, 11.547], [7.572, 3.072, 20.097], [1.791, 7.145, 17.279], [3.58, 8.304, 17.476], [9.422, 9.879, 14.937], [2.129, 2.089, 16.338], [5.352, 7.047, 16.946], [5.444, 0.101, 18.633], [7.204, 8.102, 20.887], [8.995, 5.588, 19.065], [6.39, 3.256, 10.052], [1.797, 3.148, 18.404], [0.334, 9.685, 12.228], [2.111, 0.346, 18.67], [8.842, 1.857, 17.054], [7.455, 5.972, 14.919], [3.414, 5.156, 15.09], [5.626, 1.345, 17.195]]}, "structure_after_r2SCAN": {"cell_angstrom": [10.5, 10.5, 30.0], "elements": "Si O O O O Si Si O O O Si O Si O O Si Si O Si Si O O O O O O O Si O O Si O O O O O O O Si O Si Si O O Si O Si O O O O Si O O O O Si O O O Si O O Si O O Si O O Si Si Si O O O O Hf O O Hf Hf O O O O O Hf O O O O O Hf O O O Hf O O O O O O Hf O O Hf Hf Hf O O O O O Hf O O Hf Hf Hf O O Hf O O Hf O O O O Hf Hf O O Hf O Hf O Hf Hf O Hf Hf O O O Nb O O O O O Tm O O Tm Tm O O O O O O O Nb Tm Nb Nb", "tags": "111110100100100011010101010011010011110010011010100100100001111001011011112111211211121112121122212211112122121221111112222221212122112222122222111111111111111111111111", "positions_angstrom": [[7.597, 3.308, 14.179], [4.968, 7.426, 12.089], [1.276, 10.117, 9.851], [5.399, 10.17, 12.384], [8.705, 7.689, 13.29], [1.683, 9.349, 6.113], [9.115, 6.934, 9.787], [3.358, 4.165, 8.709], [4.925, 0.256, 5.871], [8.637, 8.349, 10.478], [9.61, 0.079, 6.298], [5.833, 0.377, 8.338], [5.02, 3.076, 10.898], [0.012, 7.313, 8.99], [5.95, 8.423, 5.541], [5.747, 9.278, 8.608], [7.828, 2.531, 10.123], [1.532, 5.149, 10.352], [7.364, 8.308, 6.386], [6.535, 0.936, 12.359], [2.105, 6.207, 7.957], [1.587, 6.631, 15.186], [8.967, 1.576, 6.12], [8.456, 4.003, 12.988], [4.511, 8.769, 7.662], [5.446, 8.96, 10.126], [7.072, 8.589, 7.969], [4.584, 9.181, 6.068], [7.679, 10.159, 13.008], [0.812, 4.132, 15.733], [1.116, 0.447, 8.418], [7.025, 6.185, 16.997], [8.209, 4.13, 6.81], [3.106, 8.949, 5.39], [10.455, 1.457, 17.11], [2.829, 5.955, 12.574], [7.56, 1.209, 11.053], [5.391, 2.113, 12.101], [8.014, 2.541, 7.042], [8.266, 6.064, 8.71], [9.383, 4.537, 11.805], [0.682, 6.831, 7.585], [0.907, 7.991, 6.507], [1.11, 7.537, 11.375], [4.694, 8.986, 11.564], [1.533, 2.036, 8.403], [0.296, 5.644, 15.777], [8.243, 2.182, 8.614], [9.076, 5.946, 11.064], [2.145, 10.183, 7.425], [6.48, 2.259, 6.634], [1.482, 9.175, 11.2], [10.131, 0.107, 7.855], [10.202, 5.732, 6.929], [7.094, 1.766, 13.764], [7.892, 6.78, 6.216], [8.597, 5.654, 7.16], [3.987, 2.076, 7.443], [8.492, 9.428, 5.978], [6.588, 4.414, 14.649], [1.377, 5.966, 11.762], [3.72, 6.454, 10.064], [9.124, 3.384, 10.672], [5.31, 1.259, 7.075], [0.48, 10.253, 5.419], [3.8, 2.275, 10.098], [3.064, 2.584, 8.641], [0.321, 4.974, 12.492], [3.077, 9.232, 11.524], [2.675, 5.5, 9.276], [4.179, 6.094, 11.591], [0.302, 10.764, 15.928], [5.444, 1.059, 15.778], [9.368, 4.01, 18.099], [2.003, 10.193, 22.897], [3.926, 8.817, 20.586], [7.332, 10.259, 19.517], [9.197, 9.284, 19.423], [9.001, 10.193, 22.896], [3.551, 10.27, 19.256], [2.233, 7.625, 20.714], [3.753, 9.866, 24.71], [5.394, 5.977, 19.043], [3.54, 6.145, 16.994], [0.276, 6.649, 20.944], [1.999, 2.22, 22.696], [0.291, 5.232, 19.162], [8.592, 2.825, 15.411], [4.179, 3.138, 17.658], [5.502, 4.941, 22.896], [7.456, 1.009, 21.041], [9.003, 4.944, 22.899], [5.576, 7.537, 20.562], [1.592, 0.94, 15.307], [3.752, 2.174, 24.65], [0.251, 7.426, 24.661], [3.754, 11.305, 23.179], [6.79, 8.709, 15.624], [7.252, 7.424, 24.655], [2.003, 4.944, 22.894], [2.116, 6.389, 19.132], [1.571, 9.103, 19.451], [3.39, 0.919, 20.961], [3.584, 4.864, 18.965], [0.255, 4.615, 24.709], [3.796, 6.352, 21.057], [5.502, 8.72, 24.286], [0.251, 11.307, 23.18], [7.374, 10.496, 15.246], [7.251, 4.615, 24.711], [0.192, 3.664, 20.546], [0.251, 9.868, 24.709], [9.0, 2.221, 22.699], [3.486, 3.719, 20.493], [7.323, 5.219, 18.774], [6.168, 8.608, 18.846], [3.495, 3.957, 15.135], [8.918, 2.541, 20.697], [8.835, 7.639, 20.642], [9.001, 8.721, 24.287], [9.003, 7.472, 22.702], [3.754, 7.424, 24.658], [5.502, 3.469, 24.285], [5.5, 2.22, 22.7], [0.252, 2.174, 24.652], [2.036, 2.402, 20.521], [7.25, 9.866, 24.71], [0.3, 0.982, 20.872], [5.5, 7.468, 22.702], [0.356, 6.207, 17.321], [9.002, 3.469, 24.285], [2.001, 8.722, 24.29], [8.942, 1.384, 19.024], [6.946, 3.306, 17.629], [0.252, 6.059, 23.187], [5.503, 10.191, 22.894], [3.753, 6.058, 23.185], [7.253, 2.173, 24.657], [0.215, 10.626, 18.954], [7.253, 6.056, 23.184], [2.001, 7.472, 22.705], [2.002, 3.469, 24.282], [7.253, 11.307, 23.183], [3.752, 4.615, 24.71], [7.544, 0.801, 17.142], [9.388, 5.907, 15.132], [8.985, 9.04, 12.242], [4.929, 6.701, 14.848], [7.238, 6.342, 20.961], [0.578, 9.568, 17.024], [4.738, 4.585, 11.512], [7.604, 3.81, 20.178], [1.858, 7.82, 17.329], [3.654, 8.962, 17.632], [9.41, 10.451, 15.158], [2.12, 2.735, 16.471], [5.393, 7.652, 17.062], [5.385, 0.717, 18.788], [7.204, 8.88, 21.017], [8.972, 6.32, 19.141], [6.391, 3.31, 10.02], [1.783, 3.909, 18.454], [0.31, 9.718, 12.21], [2.072, 1.158, 18.736], [8.782, 2.5, 17.24], [7.397, 6.419, 14.935], [3.39, 5.737, 15.13], [5.601, 1.949, 17.342]]}, "notes_on_the_results": {"known_limit": "Where our DFT code holds a lanthanide's 4f shell in the core, it uses pslibrary's PAW files with an added f projector. That projector was set by agreement with VASP, so a repeat in VASP isn't wholly independent. "}, "run_times": ["melt and quench of 2 cells with the learned potential PET-MAD, 64 runs (168 atoms): 2,195 to 6,364 s each on 4 vCPUs (AMD EPYC, Intel Xeon).", "r²SCAN relaxation in our DFT code, 128 runs (168 atoms): 156 to 834 s each on 16 vCPUs (AMD EPYC, Intel Xeon).", "HSE06 single point in our DFT code, 4 runs (168 atoms): 662 to 961 s each on 16 vCPUs (AMD EPYC)."]}